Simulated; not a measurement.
{"formula": "BaGe2P2", "space_group": "P4_2mc", "property": "point defect", "of": {"defect": "As on P's site"}, "method": {"name": "r²SCAN supercell at one k-point, searched from several starting structures in PBEsol, corrected for its size, and set against HSE06's band edges", "program": "VASP 6.6.1, with our DFT code for the band edges and the permittivity, and pydefect 0.10.1 for the correction", "known_error": "This sort of defect wasn't checked systematically, but donors' levels deeper than 0.1 eV were 0.4 eV from measured ones on average, and anion vacancies' 0.6 eV; formation energies were 0.5 eV off for Schottky and Frenkel pairs, nearly all in halides, and a like calculation of neutral oxygen vacancies was 0.8 eV off."}, "notes": ["Charges from +2 to −2 were calculated, in a supercell of 60 atoms whose images lie 10.8 Å apart. There, at one mean-value k-point, away from Γ, VASP relaxed twelve defect structures with PBEsol, and then, with r²SCAN, the best at each charge that the defect held. A relaxation stops, often at its first step in the second functional, once it is predicted to gain under 4 meV more in the first or 8 meV in the second, and that gain is counted. One that runs out of steps may have up to 50 meV left. The size correction (after Kumagai and Oba) uses a static permittivity of 16.9 to 19.1 by axis.", "An electron that might trap itself beside it wasn't sought. Only the nearest neighbours are listed, so longer bonds may be left out."], "structure": {"cell": {"a": 7.66, "c": 8.54}, "sites": [["Ba", "2a", 0, 0, 0], ["Ba", "2c", 0, 0.5, 0.0287], ["Ge", "4e", 0.1666, 0.5, 0.6174], ["Ge", "4e", 0.3321, 0.5, 0.369], ["P", "8f", 0.2349, 0.2503, 0.7588]], "relaxed_in": "r²SCAN", "starting_structure": "a measured one from the Crystallography Open Database"}, "values": {"host_band_gap_eV": 1.25, "stable_charges": [0], "transition_levels": [], "formation_energy_with_fermi_level_at_valence_band_top_eV": {"0": 0.07}, "formation_energy_with_fermi_level_in_mid_gap_eV": 0.07, "growth_for_these_energies": {"favours_the_defect": "most", "chemical_potentials_from_elements_at_0_K_eV": {"As": -0.19, "P": -0.2}, "in_equilibrium_with": ["solid BaGe₂As₂ from the Materials Project"]}}, "ground_state": {"method": "r²SCAN", "program": "our DFT code", "energy_above_hull_meV_per_atom": 0, "magnetic_order": "none"}, "notes_on_the_results": {"notes": ["Aligned by the mean electrostatic potential, HSE06's valence-band top lies 0.25 eV below r²SCAN's, and its conduction-band bottom 0.20 eV above r²SCAN's, whose gap is 0.80 eV with the supercell's settings. Unless it is said below, a deep level stays put while those edges move, so its depth changes by that edge's shift.", "The defect is neutral at every Fermi level, with no level in the gap.", "At a charge of 0, it has 2 Ge at 2.41 Å, where P had 2 Ge at 2.32 Å.", "The remaining notes are on the crystal's structure and ground state.", "At its size, the gap in r²SCAN is typically 20 to 40% too narrow, by our tests, and can be under half the real one."]}, "run_times": {"this_property": ["Our DFT code, r²SCAN single point (20 atoms, 3×3×3 k-mesh): 14 s on 4 vCPUs (AMD EPYC).", "Our DFT code, HSE06 single point with band energies (20 atoms, 32 k-points, bands at 2 k-points): 2.1 min on 32 vCPUs (AMD EPYC).", "Our DFT code, r²SCAN single point with band energies (20 atoms, 54 k-points, bands at 4 k-points): 35 s on 4 vCPUs (AMD EPYC).", "Our DFT code, r²SCAN DFPT Γ-point phonons, permittivity and Born charges with their ground state (20 atoms, 48 k-points, 192-point k-mesh for the density and further k-points of its own for the field's response): 12 min on 4 vCPUs (Intel Xeon 6975P-C).", "pydefect, finite-size charge corrections, 11 runs: 2 to 4 s each on 4 vCPUs (Intel Xeon), summing to 29 s.", "Its runs, timed or not, include those on the perfect crystal, and any on an element, but not those behind its hull of competing phases."]}}